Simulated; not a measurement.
{"formula": "Ca4Pd3Pt", "space_group": "P4/mmm", "property": "orbital make-up of the electronic states", "method": {"name": "r²SCAN, with Löwdin's projections of the states", "program": "our DFT code", "known_error": "In our tests on 61 crystals, our DFT code and VASP agreed within 0.05 eV on a centre and 1 point on a share nine times in ten, but another choice of orbitals often changes a share by 10 to 60% of itself, and typically moves a centre by 0.1 eV, or by 0.3 for an early metal's d and 0.7 for a metal's p."}, "notes": ["Our DFT code projects the states on free atoms' orbitals, made orthogonal by Löwdin's method, and our own script averages over energy, so counts and shares are approximate.", "A shell's centre is the mean energy of the middle 80% of its filled states, over all its element's atoms, and its marks are the means around their 10% and 90% points. Its count includes its share of the bonds, so a formally empty shell has one too.", "Energies are from the Fermi level, and states are counted down to −12 eV. A shell may have gaps between its marks, so its centre is a mean and needn't be a level. Weight in a distant band can pull a mark far out, and the centre too.", "Densities of states are of both spins, and are converged to about 5%, except beside narrow peaks and in dips. Those at the Fermi level are averaged over about 0.1 eV, so beside a steep edge they take in its tail.", "The empty d shell of Ca is projected on for the shares, and not for the counts.", "The d shell of Ca is wide enough to take in part of the neighbours' states, so its weight at the Fermi level can be too high.", "These states are calculated without spin–orbit coupling, which would split Pt 5d."], "caution": "Some of these results are doubtful; see the notes after them.", "structure": {"cell": {"a": 4.938, "c": 6.987}, "sites": [["Ca", "4i", 0, 0.5, 0.2532], ["Pd", "1a", 0, 0, 0], ["Pd", "1b", 0, 0, 0.5], ["Pd", "1c", 0.5, 0.5, 0], ["Pt", "1d", 0.5, 0.5, 0.5]], "relaxed_in": "r²SCAN", "starting_structure": "a calculated one from the Alexandria database"}, "values": {"filled_shells": {"Pd 4d": {"electrons_per_atom": 9.7, "centre_eV": -2.63, "lower_mark_eV": -3.3, "upper_mark_eV": -1.9}, "Pt 5d": {"electrons_per_atom": 9.5, "centre_eV": -2.76, "lower_mark_eV": -3.4, "upper_mark_eV": -1.9}}, "states_at_the_fermi_level_per_eV_per_atom": 0.3, "mean_states_per_eV_per_atom_in_ranges_from_the_fermi_level": {"−1.5 to 0 eV": 0.36, "−0.3 to 0 eV": 0.28, "0 to 0.3 eV": 0.27, "0 to 1.5 eV": 0.43}, "shares_at_the_fermi_level_percent": {"Ca 3d": 35, "Pd 4d": 16, "Pt 5d": 7, "the rest": 42}, "states_at_the_fermi_level_per_eV_per_atom_of_its_element": {"Ca 3d": 0.21, "Pd 4d": 0.13, "Pt 5d": 0.15}}, "ground_state": {"method": "r²SCAN", "program": "our DFT code", "energy_above_hull_meV_per_atom": 14, "magnetic_order": "none"}, "notes_on_the_results": {"notes": ["Within 1.5 eV of the Fermi level the density of states, per eV and atom and averaged over about 0.1 eV, is highest (0.63) at the lower end of that range. Within 1.5 eV of the Fermi level it is lowest (0.24) at +0.35 eV.", "The rest of the states lies in shells that aren't named, such as most elements' outer s, or in no orbital, as between the atoms. At the Fermi level it is so large that the named shells are a poor description. Most metals' empty p shells aren't projected on, so their neighbours' counts and shares take in part of that weight."]}, "run_times": {"this_property": ["Our DFT code, r²SCAN single point with density of states, 2 runs (8 atoms, 245 k-points, 1,690-point k-mesh for the density of states): 13 s each on 16 vCPUs (AMD EPYC).", "Of these, the runs added for the analysis of the shells (methods run: r²SCAN) used 3.5 vCPU-minutes.", "Of these, the runs added for the analysis of the Fermi level (methods run: r²SCAN) used 3.5 vCPU-minutes.", "A calculation may also rest on runs that weren't added for it."]}}